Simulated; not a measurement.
{"formula": "BiCuO3", "space_group": "P2_1/c", "property": "spin–orbit splittings at the band edges", "method": {"name": "r²SCAN with spin–orbit coupling", "program": "dft", "known_error": "In our tests on 11 semiconductors with no atom heavier than tellurium, r²SCAN's split-off energies were typically 5% under the measured ones (in Carrier and Wei, arXiv:cond-mat/0403409), while its gaps are usually too narrow, and its spin splittings have had only one test against measurement (Sakano et al., arXiv:1205.3005)."}, "notes": ["The bands, and so the gap, were made self-consistent with spin–orbit coupling, with no atom moved.", "The crystal has an inversion, which with time reversal keeps every level twofold, so no band's spins are split.", "Coordinates of k are in the reciprocal axes of the conventional cell.", "The remaining notes are on the crystal's structure and ground state.", "r²SCAN binds monovalent Cu in oxides too weakly against divalent Cu and the metal, by about 0.1 eV for each Cu atom in our test against measurement. So it makes Cu₂O unstable against CuO and Cu, though the real one is stable.", "r²SCAN puts Cu's and Ag's filled d levels too high, so such a compound's gap is typically 0.8 to 1.5 eV too narrow, and can close."], "values": {"r²SCAN_gap_without_the_coupling_eV": 0.67, "r²SCAN_gap_with_the_coupling_eV": 0.64, "valence_top_at": "zone-boundary point k = (0.5, 0, 0)", "conduction_bottom_at": "near k = (0, 0.42, 0)", "valence_spin_splitting_meV": 0, "valence_spin_splitting_coefficient_α_eV_Å": 0, "conduction_spin_splitting_meV": 0, "conduction_spin_splitting_coefficient_α_eV_Å": 0}, "structure": {"cell": {"a": 6.243, "b": 5.168, "c": 8.63, "beta": 102.12}, "sites": [["Bi", "4e", 0.1897, 0.2059, 0.1538], ["Cu", "4e", 0.4043, 0.7162, 0.0534], ["O", "4e", 0.13, 0.6886, 0.5639], ["O", "4e", 0.3147, 0.0999, 0.4556], ["O", "4e", 0.4975, 0.0002, 0.8292]], "relaxed_in": "r²SCAN", "starting_structure": "a calculated one from the Alexandria database"}, "ground_state": {"method": "r²SCAN", "program": "dft", "energy_above_hull_meV_per_atom": 52, "magnetic_order": "none"}, "notes_on_the_results": {"notes": ["Without the coupling, neither edge is a threefold level that lies clear of the other bands, so no split-off energy is given."]}, "run_times": {"this_property": ["r²SCAN+SOC single point with band energies (20 atoms, 60 k-points, with a search for the band edges over many further k-points): 19 s on 16 vCPUs (AMD EPYC)."]}}